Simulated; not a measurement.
{"formula": "LaPtP", "space_group": "P6_3/mmc", "property": "electric field gradients and quadrupole couplings", "method": {"name": "r²SCAN", "program": "dft", "known_error": "In our tests on 74 crystals, 83 quadrupole couplings of various elements lay typically 10% from the measured ones, and within 25% four times in five, though small ones can be far off."}, "notes": ["The gradients are for atoms at rest. Vzz is the tensor's principal value of largest size. A coupling is the size of eQVzz/h, for the isotope's tabulated quadrupole moment Q (Stone, IAEA, INDC(NDS)-0833, 2021). A site's number counts its element's sites in the structure's order.", "Spin–orbit coupling is left out, which can move the gradients at and beside Pt. In our tests it moved some heavy elements' by next to nothing, and Bi's in Bi₂Se₃ by over half."], "caution": "Some of these results are doubtful; see the notes after them.", "values": {"sites": {"La1": {"Vzz_1e21_V_per_m2": -2.46, "asymmetry": 0.0, "Vzz_axis": "along c", "isotope": "139La", "quadrupole_coupling_size_MHz": 12.3, "highest_NQR_line_MHz": 2.63}, "La2": {"Vzz_1e21_V_per_m2": -3.5, "asymmetry": 0.0, "Vzz_axis": "along c", "isotope": "139La", "quadrupole_coupling_size_MHz": 17.4, "highest_NQR_line_MHz": 3.74}, "Pt": {"Vzz_1e21_V_per_m2": null}, "P": {"Vzz_1e21_V_per_m2": -5.54, "asymmetry": 0.0}}}, "structure": {"cell": {"a": 4.236, "c": 16.38}, "sites": [["La", "2a", 0, 0, 0], ["La", "2b", 0, 0, 0.25], ["Pt", "4f", "1/3", "2/3", 0.1264], ["P", "4f", "1/3", "2/3", 0.6235]], "relaxed_in": "r²SCAN", "starting_structure": "a guess, made by putting other elements into another crystal's structure, and relaxing or resizing it with learned potentials"}, "ground_state": {"method": "r²SCAN", "program": "dft", "energy_above_hull_meV_per_atom": 0, "magnetic_order": "none"}, "notes_on_the_results": {"notes": ["In 10²¹ V/m², Vzz comes out as +48.5 (asymmetry 0.00) at Pt. That isn't given as a value, since it's what is left of large parts that cancel, on which our codes have disagreed.", "At La2, a coarser mesh of k-points changes the gradient by 8%.", "At P, a coarser mesh of k-points may change the gradient by up to a quarter, or by 0.04 × 10²¹ V/m² where it is small."]}, "run_times": {"this_property": ["r²SCAN single point with electric field gradients (12 atoms, 900 k-points): 13 s on 16 vCPUs (Intel Xeon).", "r²SCAN single point with electric field gradients (12 atoms, 432 k-points): 30 s on 4 vCPUs (Intel Xeon).", "Together these used 5.5 vCPU-minutes."]}}